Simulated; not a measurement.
{"formula": "Hf4FeNiP2", "space_group": "Pm", "property": "plasma frequency and Fermi velocity", "method": {"name": "r²SCAN", "program": "The DFT code and BoltzTraP2 26.3.1", "known_error": "In our tests on 28 metals, its plasma frequencies missed the measured ones by 13% in the median and were mostly too high, most of all in the magnets Fe and FeSn, at 1.7 and 2.6 times the measured."}, "notes": ["BoltzTraP2 interpolated the bands from 592 irreducible k-points. The sums over the Fermi surface are at 300 K, without spin–orbit coupling. The plasma frequency is Drude's, unscreened. All electrons are taken to have one mean free path λ, which isn't calculated. Correlations that make electrons heavier are left out.", "These are the figures of the magnetic order that is given, and can change much with that order.", "The remaining notes are on the crystal's structure and ground state.", "r²SCAN puts the magnetic metals Cr, Fe and Co too low in energy beside many of their compounds, so one that has been made can seem unstable, most of all where that element is among its competing phases.", "r²SCAN can give a metal moments that are too large, or that the real one lacks, and can choose the wrong order."], "caution": "The crystal's structure or ground state is in some doubt; see the notes after the results.", "values": {"plasma_frequency_eV": 2.51, "rms_fermi_velocity_1e5_m_per_s": 2.78, "resistivity_times_mean_free_path_1e-16_ohm_m2": 23.8, "lowest_plasma_frequency_eV": 1.53, "highest_plasma_frequency_eV": 3.41, "resistivity_times_mean_free_path_along_best_axis_1e-16_ohm_m2": 13.7, "resistivity_times_mean_free_path_along_worst_axis_1e-16_ohm_m2": 53.4}, "structure": {"cell": {"a": 5.197, "b": 3.551, "c": 7.471, "beta": 109.24}, "sites": [["Hf", "1a", 0, 0, 0], ["Hf", "1a", 0.4881, 0, 0.4925], ["Hf", "1b", 0.0637, 0.5, 0.6437], ["Hf", "1b", 0.5575, 0.5, 0.1399], ["Fe", "1a", 0.4082, 0, 0.8586], ["Ni", "1b", 0.1352, 0.5, 0.2817], ["P", "1a", 0.9172, 0, 0.3575], ["P", "1b", 0.6414, 0.5, 0.7795]], "relaxed_in": "r²SCAN", "starting_structure": "a calculated one from the Open Quantum Materials Database"}, "ground_state": {"method": "r²SCAN", "program": "dft", "energy_above_hull_meV_per_atom": 57, "magnetic_order": "antiferromagnetic", "kind_of_order_is_decided_in_this_method": false}, "notes_on_the_results": {"notes": ["The plasma frequency is 3.41 eV along b, 2.23 at 8° from the normal to the bc plane and 1.53 at 8° from c, with a root mean square of 2.51. On their own k-mesh, these sums have 0.51 states per eV and atom at the Fermi level.", "The resistivity times λ is 13.7 × 10⁻¹⁶ Ω m² along b, 29.1 at 9° from a and 53.4 at 9° from the normal to the ab plane, with a harmonic mean of 23.8.", "The remaining notes are on the crystal's structure and ground state.", "The magnetic order is undecided, since the lowest states are too close to rank with confidence."]}, "run_times": {"this_property": ["r²SCAN single point with band energies, 6 runs (16 atoms, 336 k-points, spin-polarised): from 1.9 min (bands at 83 k-points) to 4.1 min (bands at 296 k-points) on 16 vCPUs (AMD EPYC), summing to 19 min.", "BoltzTraP2, band interpolation and Boltzmann transport, 3 runs (16 atoms, 20 bands): from 3 s (83 irreducible k-points) to 6 s (592 irreducible k-points) on 4 vCPUs (Intel Xeon), summing to 13 s.", "Together these used 5.0 vCPU-hours."]}}